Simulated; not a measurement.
{"material": "amorphous Al₀.₆Sc₀.₄O₁.₂₉N₀.₁₄ on monolayer WS₂", "family": "amorphous insulators on monolayer channels", "design": {"channel": "WS2", "host": "Al", "guest": "Sc", "share": 0.4, "nitrogen": 0.1}, "what": "one periodic stack of amorphous Al₀.₆Sc₀.₄O₁.₂₉N₀.₁₄ and monolayer WS₂, with two interfaces", "formula": "Al33Sc22W12H8N9O73S24", "method": "A stack is periodic, with one perfect trigonal prismatic sheet of 12 formula units between the two faces of a film of the insulator. The film was melted and quenched alone by the learned potential PET-MAD, with every mass set to 25 u, and four hydrogens on each face, which extra anions balance (two H₂O in an oxide). Restraints kept it within 21 Å, the anions apart, and each hydrogen on an anion near its face. That potential, with D3's dispersion, laid the sheet on the film and set the stack's height. Then r²SCAN+rVV10 relaxed its atoms for up to about eight steps at Γ, and r²SCAN at one other k-point lined up the sheet and the film's middle by the potentials at their atoms. The insulator's edges are medians over 6 cells of the glass alone, which PET-MAD quenched and r²SCAN relaxed. They are from PBE0 with 1/ε∞ of exact exchange, in one snapshot of PET-MAD's zero-point and 300 K vibrations. The sheet is cut from the 2H crystal, as r²SCAN+rVV10 relaxes that. Its edges are the free sheet's in HSE06, each moved as spin–orbit coupling moves r²SCAN's. The code is our DFT code, but for the crystal, the spin–orbit shifts and the glass's ε∞, which are VASP's.", "check_against_measurements": {"summary": "This method failed its check, against 20 barriers for holes by photoemission on MoS₂ and WS₂ of one or more layers. A change of insulator was 1.31 eV off (root mean square), where 0.5 was allowed and predicting no change gives 1.28. The values were 1.0 eV off, and the worst, one each of TiO₂ and ZnO, 2.5 eV. Three changes of channel on silica were 0.95 eV off, against 0.57. Six conduction edges by internal photoemission were from 0.4 eV too low to 1.4 eV too high. These figures are from before hydrogen was tethered to the anions in the melt. The channel's gap, which the barrier for electrons subtracts, is unchecked, as are the density, the permittivity and the bonds.", "properties": {}}, "caveats": ["The barriers rest on the dipoles of the film's faces, which the potential and the assumed amount of hydrogen set, and the standard errors leave that out. The potential feels no long-range field, and nothing keeps a film unpolarised. So a stack's barriers are for the film's middle, between faces whose own can differ by 2 eV. An insulator that is grown on a sheet may meet it quite differently, and its screening of the sheet's gap isn't included.", "A stack has a gap if r²SCAN gives it over 0.3 eV at its one k-point. The others are averaged in, and the mean is unsound if they are the majority.", "By our own rule, a cell is partly crystallised if its cations' strongest Bragg peak is over half a perfect crystal's. Glassy ones have 0.15 to 0.4 of it, and some lie between.", "The hybrid's gaps of these glasses can miss those of real films by about 2 eV either way. Silica's is 9.9 eV against a measured 8.9 (Afanas'ev and Stesmans, 2000).", "The quick quench leaves defects in some films, such as molecules of water, or silicon with under four anions."], "against_photoemission": "This very pair wasn't compared. In the check's Al₂O₃ on monolayer WS₂, the barrier for holes is 0.32 eV above one group's measured value. Nitrogen moves the valence edge, and this design may miss by another amount.", "this_stack": {"electron_barrier_ev": 1.846, "hole_barrier_ev": 1.991, "r2scan_gap_at_one_k_point_ev": 2.166}, "mean_of_all_stacks": {"electron_barrier_ev": 2.027, "hole_barrier_ev": 1.811, "percent_with_a_gap": 100.0}, "partly_crystallised": false, "strongest_bragg_peak_of_the_cations": 0.431, "closest_pair_across_without_hydrogen": {"atoms": "S–O", "angstrom": 3.01}, "hydrogens_on_no_anion": 0, "oxygens_with_two_or_more_hydrogens": 0, "quench_ps": 14.1, "structure_from_learned_potential": {"lattice_angstrom": [[10.97, 0.0, 0.0], [-5.485, 9.5, 0.0], [0.0, 0.0, 25.505]], "sites_fractional": [["W", 0.1496, 0.6536, 0.0653], ["S", 0.8186, 0.3224, 0.0054], ["S", 0.8182, 0.3222, 0.128], ["W", 0.3182, 0.9889, 0.0658], ["S", 0.9831, 0.6544, 0.0052], ["S", 0.9855, 0.6563, 0.1274], ["W", 0.1521, 0.1559, 0.0671], ["S", 0.8186, 0.8226, 0.0049], ["S", 0.8184, 0.8226, 0.1275], ["W", 0.3184, 0.4891, 0.0663], ["S", 0.9859, 0.1555, 0.0056], ["S", 0.9846, 0.155, 0.1279], ["W", 0.4859, 0.8219, 0.0652], ["S", 0.1511, 0.4873, 0.0048], ["S", 0.1515, 0.4896, 0.1275], ["W", 0.4851, 0.323, 0.0666], ["S", 0.1522, 0.9905, 0.0057], ["S", 0.1524, 0.9887, 0.1277], ["W", 0.6517, 0.656, 0.0663], ["S", 0.3182, 0.3216, 0.0055], ["S", 0.3188, 0.3234, 0.1279], ["W", 0.8176, 0.9886, 0.0663], ["S", 0.4849, 0.6546, 0.0045], ["S", 0.4849, 0.6563, 0.1272], ["W", 0.652, 0.1551, 0.0664], ["S", 0.3176, 0.8222, 0.0042], ["S", 0.317, 0.8186, 0.1249], ["W", 0.8183, 0.4889, 0.0667], ["S", 0.4853, 0.1562, 0.0052], ["S", 0.4853, 0.1563, 0.1272], ["W", 0.9849, 0.8222, 0.0663], ["S", 0.6518, 0.4888, 0.0053], ["S", 0.6515, 0.4897, 0.1277], ["W", 0.9848, 0.322, 0.0667], ["S", 0.6524, 0.9897, 0.0045], ["S", 0.6502, 0.9879, 0.1274], ["Al", 0.7838, 0.4921, 0.5319], ["O", 0.3829, 0.267, 0.5464], ["Sc", 0.2904, 0.0724, 0.5943], ["Sc", 0.7792, 0.07, 0.6284], ["O", 0.9801, 0.9881, 0.5036], ["O", 0.6913, 0.0517, 0.3331], ["O", 0.0072, 0.9436, 0.7034], ["O", 0.5791, 0.9024, 0.61], ["Al", 0.3492, 0.9301, 0.7707], ["Al", 0.5909, 0.44, 0.3043], ["N", 0.7306, 0.7855, 0.756], ["Al", 0.6096, 0.7411, 0.4503], ["Al", 0.4074, 0.4047, 0.413], ["N", 0.1377, 0.6562, 0.6154], ["Sc", 0.2676, 0.7884, 0.2822], ["Al", 0.1375, 0.28, 0.6163], ["O", 0.466, 0.5397, 0.4672], ["Sc", 0.3411, 0.4517, 0.7329], ["Al", 0.1729, 0.8153, 0.8448], ["N", 0.7765, 0.9552, 0.4354], ["O", 0.1091, 0.7697, 0.3341], ["O", 0.2464, 0.0005, 0.5159], ["O", 0.8703, 0.296, 0.7434], ["Al", 0.0393, 0.3542, 0.3284], ["Sc", 0.1419, 0.8486, 0.4056], ["Sc", 0.2047, 0.6642, 0.535], ["Sc", 0.1145, 0.7826, 0.664], ["O", 0.3656, 0.6347, 0.5675], ["O", 0.9846, 0.1873, 0.3615], ["O", 0.6347, 0.2088, 0.3887], ["O", 0.6736, 0.0949, 0.8309], ["O", 0.391, 0.8556, 0.5255], ["O", 0.6525, 0.3447, 0.566], ["O", 0.3336, 0.2602, 0.7477], ["O", 0.2159, 0.3111, 0.4316], ["Sc", 0.0007, 0.3182, 0.5209], ["O", 0.3237, 0.9533, 0.6424], ["O", 0.8679, 0.5324, 0.3874], ["Al", 0.5059, 0.8082, 0.5542], ["Al", 0.9249, 0.9185, 0.425], ["Al", 0.5335, 0.9282, 0.8399], ["Sc", 0.6769, 0.1256, 0.7579], ["O", 0.0018, 0.13, 0.7637], ["O", 0.3807, 0.514, 0.3667], ["Al", 0.0074, 0.9756, 0.6353], ["O", 0.3668, 0.9581, 0.2261], ["O", 0.6954, 0.6741, 0.4066], ["O", 0.9397, 0.4836, 0.539], ["O", 0.6033, 0.7548, 0.316], ["O", 0.5585, 0.4123, 0.3738], ["O", 0.4611, 0.4706, 0.2771], ["Sc", 0.7452, 0.6246, 0.7266], ["Sc", 0.4746, 0.9241, 0.6714], ["N", 0.0711, 0.8268, 0.8964], ["Sc", 0.4247, 0.1548, 0.3795], ["N", 0.6931, 0.4193, 0.471], ["O", 0.1629, 0.2837, 0.5403], ["O", 0.7584, 0.6003, 0.3053], ["Al", 0.0135, 0.278, 0.7246], ["N", 0.3568, 0.963, 0.4166], ["O", 0.1663, 0.3524, 0.2886], ["Al", 0.6503, 0.285, 0.6287], ["O", 0.8151, 0.6708, 0.656], ["O", 0.2941, 0.2271, 0.3437], ["Al", 0.5259, 0.2897, 0.5071], ["N", 0.3048, 0.4142, 0.6441], ["O", 0.2547, 0.7866, 0.7234], ["O", 0.5539, 0.5373, 0.586], ["O", 0.9518, 0.7825, 0.4426], ["O", 0.1215, 0.7207, 0.4741], ["Sc", 0.1545, 0.0773, 0.7572], ["N", 0.8796, 0.3532, 0.3006], ["Al", 0.7386, 0.7369, 0.3384], ["O", 0.8805, 0.9065, 0.3513], ["O", 0.4371, 0.6097, 0.7868], ["Sc", 0.0251, 0.8259, 0.5183], ["Al", 0.7012, 0.255, 0.4525], ["Al", 0.8175, 0.0283, 0.3666], ["O", 0.3572, 0.6643, 0.2507], ["Sc", 0.7373, 0.7159, 0.5969], ["O", 0.6789, 0.3808, 0.7393], ["Al", 0.7145, 0.5225, 0.4129], ["Al", 0.2958, 0.3073, 0.2802], ["Al", 0.3881, 0.9825, 0.4856], ["O", 0.9871, 0.1931, 0.6616], ["O", 0.3482, 0.7272, 0.3414], ["O", 0.319, 0.191, 0.2414], ["O", 0.9744, 0.603, 0.7252], ["Al", 0.1334, 0.6137, 0.755], ["O", 0.4063, 0.2526, 0.4485], ["Al", 0.8585, 0.9602, 0.7348], ["O", 0.0949, 0.4936, 0.3758], ["O", 0.4928, 0.2774, 0.6527], ["Al", 0.4762, 0.4325, 0.6414], ["O", 0.4755, 0.775, 0.4311], ["O", 0.5393, 0.5004, 0.7052], ["Sc", 0.2721, 0.5831, 0.6485], ["O", 0.4508, 0.7134, 0.6874], ["O", 0.8425, 0.9269, 0.6108], ["Al", 0.8136, 0.9855, 0.5072], ["O", 0.1632, 0.1321, 0.6227], ["O", 0.5101, 0.8961, 0.7657], ["O", 0.5846, 0.2715, 0.2882], ["O", 0.1915, 0.9394, 0.7905], ["O", 0.8365, 0.6677, 0.5429], ["O", 0.1649, 0.5084, 0.4824], ["O", 0.0644, 0.3912, 0.5972], ["O", 0.8774, 0.3011, 0.4562], ["Sc", 0.2043, 0.1631, 0.489], ["Sc", 0.3745, 0.4641, 0.5407], ["Al", 0.5541, 0.7616, 0.7466], ["O", 0.4058, 0.015, 0.318], ["O", 0.8301, 0.4068, 0.6466], ["Al", 0.7019, 0.2192, 0.3246], ["Sc", 0.4894, 0.91, 0.373], ["Al", 0.4953, 0.272, 0.7252], ["O", 0.7431, 0.0136, 0.7082], ["O", 0.1125, 0.0373, 0.4129], ["O", 0.365, 0.909, 0.8415], ["O", 0.5452, 0.7928, 0.8695], ["Al", 0.4316, 0.6191, 0.3065], ["O", 0.0738, 0.8806, 0.6006], ["Sc", 0.9947, 0.51, 0.4397], ["Al", 0.1426, 0.1907, 0.3794], ["Al", 0.4156, 0.1166, 0.2615], ["O", 0.8367, 0.1274, 0.5464], ["Al", 0.8473, 0.4271, 0.7165], ["O", 0.4682, 0.0989, 0.7419], ["O", 0.652, 0.8098, 0.5205], ["N", 0.1573, 0.4685, 0.7247], ["O", 0.554, 0.1411, 0.4942], ["Sc", 0.2952, 0.5896, 0.4128], ["O", 0.0796, 0.6318, 0.2498], ["Sc", 0.9431, 0.5832, 0.3143], ["Al", 0.9817, 0.4885, 0.6072], ["O", 0.6371, 0.1333, 0.6531], ["O", 0.1321, 0.6542, 0.8194], ["H", 0.8784, 0.3381, 0.2608], ["H", 0.3437, 0.9474, 0.1894], ["H", 0.0858, 0.5723, 0.2235], ["H", 0.3751, 0.6451, 0.2155], ["H", 0.9905, 0.7419, 0.9133], ["H", 0.0743, 0.9147, 0.9096], ["H", 0.6378, 0.8045, 0.8723], ["H", 0.4513, 0.6382, 0.8236]]}, "structure_after_r2scan": {"lattice_angstrom": [[10.97, 0.0, 0.0], [-5.485, 9.5, 0.0], [0.0, 0.0, 25.505]], "sites_fractional": [["W", 0.1346, 0.6438, 0.0612], ["S", 0.8027, 0.3117, 0.0007], ["S", 0.8021, 0.311, 0.1239], ["W", 0.3025, 0.9783, 0.0619], ["S", 0.9673, 0.6439, 0.0007], ["S", 0.9694, 0.6448, 0.1236], ["W", 0.1363, 0.1457, 0.0632], ["S", 0.8029, 0.8118, 0.0006], ["S", 0.8027, 0.8117, 0.1237], ["W", 0.3024, 0.4784, 0.062], ["S", 0.97, 0.145, 0.001], ["S", 0.9684, 0.1448, 0.1242], ["W", 0.4696, 0.8115, 0.0613], ["S", 0.1352, 0.4769, 0.0003], ["S", 0.1356, 0.4787, 0.1235], ["W", 0.4689, 0.3122, 0.0624], ["S", 0.1365, 0.9804, 0.0015], ["S", 0.1361, 0.9778, 0.1242], ["W", 0.6361, 0.6449, 0.0622], ["S", 0.3019, 0.3112, 0.0009], ["S", 0.3031, 0.3134, 0.1242], ["W", 0.8025, 0.9783, 0.0622], ["S", 0.4695, 0.6442, 0.0003], ["S", 0.4694, 0.6455, 0.1233], ["W", 0.636, 0.1447, 0.062], ["S", 0.302, 0.8117, 0.9997], ["S", 0.3014, 0.8082, 0.122], ["W", 0.802, 0.4778, 0.0625], ["S", 0.4692, 0.1455, 0.0006], ["S", 0.4702, 0.1462, 0.1232], ["W", 0.9696, 0.8118, 0.0622], ["S", 0.6358, 0.4781, 0.0007], ["S", 0.6357, 0.4785, 0.124], ["W", 0.9689, 0.3113, 0.0623], ["S", 0.6366, 0.9788, 0.0001], ["S", 0.6349, 0.9775, 0.1235], ["Al", 0.7888, 0.4954, 0.5328], ["O", 0.3875, 0.2677, 0.5475], ["Sc", 0.2932, 0.0726, 0.5945], ["Sc", 0.7845, 0.0736, 0.6288], ["O", 0.9839, 0.9905, 0.5036], ["O", 0.6957, 0.0549, 0.3339], ["O", 0.0143, 0.9465, 0.7036], ["O", 0.584, 0.9033, 0.6111], ["Al", 0.3559, 0.9303, 0.7724], ["Al", 0.5932, 0.4428, 0.3051], ["N", 0.7384, 0.7901, 0.7579], ["Al", 0.6144, 0.7456, 0.4511], ["Al", 0.4119, 0.4083, 0.4145], ["N", 0.1435, 0.6609, 0.6171], ["Sc", 0.2694, 0.7906, 0.2833], ["Al", 0.1428, 0.2834, 0.6173], ["O", 0.4719, 0.5419, 0.469], ["Sc", 0.3482, 0.4549, 0.7346], ["Al", 0.1769, 0.8189, 0.8456], ["N", 0.7804, 0.9584, 0.4361], ["O", 0.112, 0.7728, 0.3341], ["O", 0.2501, 0.0021, 0.5157], ["O", 0.8738, 0.2969, 0.7455], ["Al", 0.0419, 0.3569, 0.3286], ["Sc", 0.1457, 0.8508, 0.4058], ["Sc", 0.2091, 0.6656, 0.5361], ["Sc", 0.1176, 0.7854, 0.6659], ["O", 0.3705, 0.6371, 0.5683], ["O", 0.99, 0.1909, 0.362], ["O", 0.6396, 0.2141, 0.3891], ["O", 0.6785, 0.0921, 0.8359], ["O", 0.3951, 0.8584, 0.5268], ["O", 0.6573, 0.3485, 0.5668], ["O", 0.3438, 0.2628, 0.7487], ["O", 0.2206, 0.3129, 0.4328], ["Sc", 0.007, 0.3227, 0.5219], ["O", 0.3274, 0.9597, 0.6455], ["O", 0.8722, 0.5361, 0.3878], ["Al", 0.5106, 0.8109, 0.5551], ["Al", 0.9291, 0.9212, 0.426], ["Al", 0.5348, 0.9263, 0.8437], ["Sc", 0.6847, 0.1234, 0.7629], ["O", 0.0086, 0.1329, 0.7636], ["O", 0.3834, 0.5164, 0.3681], ["Al", 0.0135, 0.9772, 0.6354], ["O", 0.3547, 0.9588, 0.2255], ["O", 0.6995, 0.6776, 0.4078], ["O", 0.9446, 0.4864, 0.5406], ["O", 0.6045, 0.7588, 0.3188], ["O", 0.5624, 0.4164, 0.3746], ["O", 0.4636, 0.4744, 0.2782], ["Sc", 0.7535, 0.6298, 0.728], ["Sc", 0.4813, 0.9298, 0.6718], ["N", 0.0661, 0.8259, 0.8955], ["Sc", 0.4294, 0.1581, 0.3802], ["N", 0.6986, 0.4224, 0.4716], ["O", 0.1687, 0.287, 0.5413], ["O", 0.7604, 0.6035, 0.306], ["Al", 0.0182, 0.2813, 0.7254], ["N", 0.361, 0.965, 0.4164], ["O", 0.1692, 0.3572, 0.2882], ["Al", 0.6569, 0.2899, 0.6292], ["O", 0.8282, 0.6784, 0.6573], ["O", 0.2981, 0.2301, 0.3439], ["Al", 0.5311, 0.2924, 0.508], ["N", 0.3103, 0.4163, 0.6462], ["O", 0.26, 0.7884, 0.7251], ["O", 0.5599, 0.5405, 0.5877], ["O", 0.9555, 0.7843, 0.4429], ["O", 0.1261, 0.7234, 0.475], ["Sc", 0.1617, 0.0809, 0.7568], ["N", 0.8818, 0.356, 0.3013], ["Al", 0.7411, 0.7403, 0.3396], ["O", 0.8841, 0.9088, 0.3524], ["O", 0.4448, 0.6118, 0.7887], ["Sc", 0.0297, 0.828, 0.5184], ["Al", 0.7056, 0.2572, 0.4529], ["Al", 0.8225, 0.0317, 0.3671], ["O", 0.3628, 0.6692, 0.2518], ["Sc", 0.7433, 0.7189, 0.5988], ["O", 0.6835, 0.3874, 0.7413], ["Al", 0.719, 0.526, 0.4135], ["Al", 0.298, 0.3109, 0.2806], ["Al", 0.3921, 0.9839, 0.4859], ["O", 0.991, 0.1989, 0.6621], ["O", 0.3487, 0.728, 0.3425], ["O", 0.3212, 0.1948, 0.2417], ["O", 0.9793, 0.6043, 0.7274], ["Al", 0.1389, 0.6158, 0.7567], ["O", 0.4113, 0.2552, 0.4492], ["Al", 0.8649, 0.963, 0.735], ["O", 0.0975, 0.4966, 0.376], ["O", 0.5034, 0.2857, 0.6556], ["Al", 0.4837, 0.4385, 0.6437], ["O", 0.4784, 0.7765, 0.432], ["O", 0.5484, 0.5164, 0.7057], ["Sc", 0.2779, 0.5868, 0.6502], ["O", 0.4561, 0.7188, 0.6893], ["O", 0.8483, 0.9299, 0.612], ["Al", 0.8176, 0.9885, 0.5079], ["O", 0.168, 0.1352, 0.6236], ["O", 0.5156, 0.8953, 0.7702], ["O", 0.5853, 0.2737, 0.2889], ["O", 0.1985, 0.9434, 0.7906], ["O", 0.8419, 0.6709, 0.5441], ["O", 0.1675, 0.5106, 0.4827], ["O", 0.0737, 0.3981, 0.5976], ["O", 0.8818, 0.3041, 0.4574], ["Sc", 0.2091, 0.1658, 0.4897], ["Sc", 0.3812, 0.4668, 0.5423], ["Al", 0.5608, 0.7635, 0.7481], ["O", 0.4137, 0.0169, 0.3177], ["O", 0.8361, 0.4096, 0.6484], ["Al", 0.704, 0.2207, 0.3248], ["Sc", 0.4948, 0.911, 0.3731], ["Al", 0.5025, 0.2692, 0.7269], ["O", 0.7473, 0.0162, 0.7096], ["O", 0.1172, 0.0396, 0.4134], ["O", 0.3683, 0.9129, 0.844], ["O", 0.5408, 0.7894, 0.8748], ["Al", 0.434, 0.6214, 0.3078], ["O", 0.0807, 0.8838, 0.6006], ["Sc", 0.9978, 0.5125, 0.4403], ["Al", 0.1475, 0.1936, 0.3802], ["Al", 0.4151, 0.1181, 0.2625], ["O", 0.8434, 0.1306, 0.5477], ["Al", 0.8509, 0.4285, 0.7185], ["O", 0.4794, 0.0989, 0.7434], ["O", 0.6565, 0.8128, 0.5213], ["N", 0.1635, 0.4712, 0.7264], ["O", 0.558, 0.1432, 0.4946], ["Sc", 0.2974, 0.5931, 0.4132], ["O", 0.0837, 0.6306, 0.2509], ["Sc", 0.9453, 0.586, 0.3147], ["Al", 0.9876, 0.4922, 0.6087], ["O", 0.6408, 0.1358, 0.6518], ["O", 0.1374, 0.6576, 0.8211], ["H", 0.8809, 0.3434, 0.2615], ["H", 0.3113, 0.9504, 0.192], ["H", 0.094, 0.5672, 0.2276], ["H", 0.377, 0.6476, 0.2166], ["H", 0.9743, 0.7379, 0.9038], ["H", 0.0552, 0.9105, 0.902], ["H", 0.6318, 0.7993, 0.8806], ["H", 0.4524, 0.639, 0.8255]]}, "definitions": "The barrier for holes is the channel's valence edge less the insulator's, and that for electrons is the insulator's conduction edge less the channel's. By our own rule, the glass's valence edge passes over one filled level for every 20 anions, which in oxides usually puts it 0.2 to 0.7 eV under the highest, and with nitrogen can put it further. Its conduction edge passes over up to as many empty levels that are spread over fewer than ten atoms.", "run_times": ["r²SCAN and HSE06 on the channel in our DFT code, 2 runs (3 to 12 atoms): 22 to 28 s each on 16 vCPUs (AMD EPYC, Intel Xeon).", "melt, quench and vibrations of the glass with PET-MAD, 6 runs (119 atoms): 2,508 to 2,598 s each on 4 vCPUs (AMD EPYC).", "r²SCAN relaxation of the glass in our DFT code, 6 runs (119 atoms): 114 to 399 s each on 16 vCPUs (AMD EPYC).", "levels of the glass in our DFT code, once with HSE06 and twice with dielectric-dependent PBE0, 6 runs (119 atoms): 229 to 362 s each on 16 vCPUs (AMD EPYC).", "melt and quench of the film with PET-MAD, 16 runs (145 atoms): 1,000 to 2,717 s each on 4 vCPUs (AMD EPYC, Intel Xeon).", "relaxation of the sheet on the film with PET-MAD and D3, 16 runs (181 atoms): 473 to 828 s each on 4 vCPUs (AMD EPYC).", "r²SCAN+rVV10 relaxation of the stack in our DFT code, 16 runs (181 atoms): 80 to 136 s each on 16 vCPUs (AMD EPYC, Intel Xeon)."]}